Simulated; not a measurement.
{"material": "amorphous B₅₆Si₄₄ oxide", "family": "silicate glasses and oxynitrides", "design": {"base": "Si", "second": "B", "second_percent": 56, "third": null, "third_percent": 0, "fourth": null, "fourth_percent": 0, "nitrogen": 0}, "nominal_atomic_percent": {"B": 20.59, "O": 63.24, "Si": 16.18}, "method": "One cell of this glass, which learned potentials quenched from the melt and DFT then relaxed. One cell's values scatter about the glass's. Springs kept the hot anions from pairing. So fast a quench leaves more disorder than a real glass has, and the composition may really crystallise or unmix. VASP then calculated the cells in r²SCAN+rVV10 at one k-point, without spin. A cell counts as relaxed if no force is over 0.15 eV/Å. A learned potential proposes how the ions follow a strain or a field, and directions in which it slides are pinned. That can leave one cell's modulus a fifth too high. The moduli are Voigt's averages, an upper bound. Neighbours are counted within 1.32 times the cation's usual distance to its three nearest anions, and their means are over the cations. The mean bond length averages each kind of bond's median. The formation energy is from the elements' crystals and molecules, whose runs had their own cutoff and k-meshes, with no correction. The electrons' responses are plain r²SCAN's. The spectrum is of independent electrons on a finer mesh, with the empty bands raised by HSE06's shift. Tauc's line is fitted where α is 30,000 to 200,000 per cm, and no gap is given where it ends well below the cells' lowest transitions. The index is at 633 nm, from ε∞ in a finite field, with that spectrum's dispersion.", "check_against_measurements": {"summary": "Against measurements on dense films and bulk glasses of oxides and oxynitrides, this method's mean error, and its root-mean-square error in a change, were: density 1% low and 5% (45 cases); Young's modulus 18% low and 21% (29 cases); index 1% high and 3% (34 cases); dielectric constant κ 3% low and 37% (76 cases); Tauc gap 13% low and 23% (31 cases, and 1 with no value). Over amorphous materials of all sorts, they were 1% high and 2% for 50 bond lengths, and 1% high and 13% for 53 coordination numbers. No formation energy or thermal conductivity was compared.", "properties": {"density": {"bar": "met", "least_change_taken_as_resolved": "12%"}, "Young's modulus": {"bar": "missed, with an error in a change of 21% (23% among films), against a bar of 11% and 64% for predicting no change", "least_change_taken_as_resolved": "26%"}, "refractive index": {"bar": "missed, with an error in a change of 4.1% among films, against a bar of 3.5% and 19% for predicting no change", "least_change_taken_as_resolved": "7%"}, "dielectric constant κ": {"bar": "missed, with an error in a change of 37% (45% among films), against a bar of 15% and 90% for predicting no change", "least_change_taken_as_resolved": "57%"}, "Tauc gap": {"bar": "missed, with an error in a change of 23%, against a bar of 9% and 39% for predicting no change", "least_change_taken_as_resolved": "26%"}, "mean bond length": {"bar": "missed, with an error in a change of 2.7% among films, against a bar of 2% and 22% for predicting no change", "least_change_taken_as_resolved": "4%"}, "mean coordination number": {"bar": "missed, with an error in a change of 13% (15% among films), against a bar of 10% and 69% for predicting no change", "least_change_taken_as_resolved": "17%"}}}, "atoms_in_the_cell": {"B": 20, "O": 62, "Si": 16}, "density_g_per_cm3": 2.266, "youngs_modulus_gpa": 55.736, "mean_coordination": 3.444, "mean_bond_length_angstrom": 1.497, "formation_energy_ev_per_atom": -2.736, "static_dielectric_constant": 4.038, "refractive_index": 1.514, "tauc_gap_ev": 8.162, "bulk_modulus_gpa": 37.216, "shear_modulus_gpa": 22.288, "electronic_dielectric_constant": 2.267, "hse06_gap_between_levels_at_gamma_ev": 7.361, "failures": [], "structure_from_the_learned_potential": {"cubic_cell_side_angstrom": 10.67, "positions_angstrom": {"B": [[4.603, 10.127, 9.745], [4.475, 2.336, 3.781], [9.231, 8.293, 8.422], [7.022, 7.16, 9.203], [2.547, 0.91, 3.199], [2.496, 1.632, 0.95], [2.565, 3.016, 9.75], [8.25, 6.621, 1.332], [4.621, 0.966, 7.73], [10.301, 5.153, 8.995], [6.477, 1.962, 2.232], [8.445, 2.425, 5.478], [8.796, 1.728, 3.248], [5.363, 6.825, 3.085], [2.409, 7.693, 2.968], [6.096, 6.875, 0.723], [1.563, 5.26, 3.115], [7.78, 4.868, 8.727], [8.171, 4.414, 4.09], [9.003, 6.46, 4.711]], "O": [[2.938, 0.754, 1.878], [9.055, 9.806, 3.053], [1.017, 1.42, 6.323], [1.089, 9.199, 10.595], [8.005, 10.395, 0.665], [6.473, 9.702, 2.725], [7.32, 3.667, 8.325], [1.807, 2.79, 8.626], [3.812, 5.442, 5.974], [9.674, 1.472, 2.249], [3.67, 9.298, 10.272], [6.958, 5.948, 8.578], [8.237, 1.843, 6.687], [2.798, 4.271, 10.234], [10.382, 0.842, 10.415], [9.881, 5.714, 5.437], [1.661, 6.572, 2.738], [0.571, 5.592, 9.877], [6.049, 7.452, 10.157], [8.996, 5.061, 9.345], [3.455, 1.436, 7.223], [3.131, 1.934, 10.444], [9.23, 7.77, 4.606], [9.248, 1.808, 4.554], [2.219, 9.871, 5.765], [9.883, 9.423, 8.806], [8.678, 3.882, 2.936], [10.253, 10.039, 5.391], [5.569, 10.64, 10.546], [4.702, 3.383, 4.624], [7.993, 5.786, 4.094], [2.988, 7.907, 4.186], [1.355, 0.467, 3.704], [2.594, 6.94, 0.047], [9.435, 6.001, 1.485], [1.319, 2.277, 1.205], [9.802, 7.416, 7.528], [3.743, 7.952, 6.655], [1.441, 0.169, 8.576], [0.019, 4.956, 7.693], [7.612, 1.191, 9.201], [7.973, 8.102, 8.949], [1.449, 6.74, 6.304], [4.591, 10.449, 8.414], [7.48, 9.568, 5.143], [4.801, 5.642, 3.409], [2.862, 6.036, 8.338], [5.733, 1.712, 7.48], [7.119, 5.94, 0.962], [2.589, 8.619, 1.992], [2.476, 4.601, 3.877], [5.201, 2.166, 2.643], [9.818, 3.426, 0.647], [5.911, 7.591, 4.074], [7.883, 3.658, 5.182], [4.798, 9.742, 4.946], [8.157, 7.964, 1.493], [0.508, 4.521, 2.678], [3.392, 1.55, 4.056], [7.414, 1.622, 3.162], [6.773, 2.037, 0.897], [5.296, 7.235, 1.756]], "Si": [[9.024, 9.361, 4.604], [2.198, 5.714, 9.767], [3.448, 8.915, 5.381], [6.159, 9.191, 4.24], [0.348, 10.243, 9.604], [1.911, 1.436, 7.686], [9.79, 4.486, 1.873], [1.001, 0.165, 5.276], [10.65, 6.263, 6.744], [3.957, 4.807, 4.507], [7.227, 2.112, 7.928], [2.501, 8.525, 0.372], [10.438, 1.939, 0.929], [7.905, 9.475, 1.963], [6.976, 0.742, 10.612], [2.98, 6.53, 6.825]]}}, "structure_relaxed_by_dft": {"cubic_cell_side_angstrom": 10.67, "positions_angstrom": {"B": [[4.606, 10.109, 9.745], [4.476, 2.327, 3.793], [9.217, 8.285, 8.404], [7.0, 7.166, 9.209], [2.551, 0.897, 3.2], [2.517, 1.615, 0.939], [2.578, 3.013, 9.753], [8.259, 6.632, 1.343], [4.631, 0.94, 7.716], [10.276, 5.141, 8.989], [6.479, 1.954, 2.231], [8.467, 2.43, 5.474], [8.811, 1.711, 3.238], [5.373, 6.833, 3.113], [2.404, 7.7, 2.981], [6.087, 6.893, 0.737], [1.571, 5.253, 3.111], [7.749, 4.859, 8.74], [8.177, 4.421, 4.074], [8.997, 6.478, 4.678]], "O": [[2.951, 0.744, 1.88], [9.05, 9.846, 3.067], [1.02, 1.437, 6.311], [1.085, 9.209, 10.597], [8.002, 10.389, 0.664], [6.471, 9.715, 2.738], [7.293, 3.655, 8.337], [1.816, 2.788, 8.628], [3.797, 5.439, 5.981], [9.681, 1.477, 2.229], [3.665, 9.286, 10.275], [6.924, 5.941, 8.607], [8.257, 1.852, 6.687], [2.793, 4.268, 10.248], [10.368, 0.837, 10.396], [9.898, 5.736, 5.387], [1.652, 6.577, 2.77], [0.565, 5.57, 9.863], [6.037, 7.476, 10.172], [8.974, 5.054, 9.346], [3.457, 1.419, 7.227], [3.158, 1.931, 10.437], [9.199, 7.792, 4.579], [9.265, 1.804, 4.544], [2.214, 9.874, 5.77], [9.888, 9.403, 8.794], [8.691, 3.893, 2.919], [10.252, 10.041, 5.404], [5.568, 10.633, 10.546], [4.704, 3.375, 4.638], [7.983, 5.794, 4.075], [3.001, 7.918, 4.192], [1.352, 0.456, 3.699], [2.574, 6.937, 0.061], [9.446, 6.002, 1.471], [1.33, 2.251, 1.176], [9.771, 7.41, 7.496], [3.738, 7.954, 6.668], [1.427, 0.17, 8.558], [10.648, 4.954, 7.676], [7.613, 1.189, 9.198], [7.958, 8.102, 8.938], [1.443, 6.739, 6.317], [4.597, 10.425, 8.41], [7.478, 9.596, 5.163], [4.827, 5.645, 3.446], [2.859, 6.036, 8.35], [5.747, 1.676, 7.454], [7.122, 5.968, 0.964], [2.58, 8.621, 1.998], [2.496, 4.593, 3.861], [5.21, 2.154, 2.661], [9.835, 3.426, 0.626], [5.923, 7.609, 4.096], [7.904, 3.664, 5.174], [4.797, 9.752, 4.968], [8.177, 7.972, 1.533], [0.526, 4.51, 2.654], [3.389, 1.539, 4.065], [7.429, 1.622, 3.154], [6.766, 2.033, 0.891], [5.294, 7.239, 1.783]], "Si": [[9.017, 9.382, 4.613], [2.193, 5.708, 9.777], [3.448, 8.92, 5.395], [6.159, 9.211, 4.259], [0.341, 10.238, 9.592], [1.911, 1.44, 7.678], [9.804, 4.487, 1.854], [0.998, 0.17, 5.276], [10.633, 6.26, 6.725], [3.964, 4.8, 4.518], [7.23, 2.105, 7.918], [2.492, 8.525, 0.379], [10.443, 1.936, 0.908], [7.906, 9.485, 1.975], [6.975, 0.737, 10.607], [2.975, 6.531, 6.836]]}}, "run_times": ["melt and quench on the learned potential PET-MAD-S 1.6, 6 runs (98 to 103 atoms): 3,578 to 7,460 s each on 4 vCPUs (AMD EPYC, Intel Xeon).", "r²SCAN+rVV10 relaxation in VASP, 6 runs (98 to 103 atoms): 198 to 1,278 s each on 16 vCPUs (AMD EPYC, Intel Xeon).", "r²SCAN response to a field in VASP, 4 runs (98 to 103 atoms): 693 to 1,843 s each on 16 vCPUs (AMD EPYC, Intel Xeon).", "r²SCAN+rVV10 force constants in VASP, 4 runs (98 to 103 atoms): 379 to 699 s each on 16 vCPUs (AMD EPYC, Intel Xeon).", "r²SCAN+rVV10 elastic constants in VASP, 6 runs (98 to 103 atoms): 739 to 949 s each on 16 vCPUs (AMD EPYC, Intel Xeon).", "HSE06 levels in VASP, 4 runs (98 to 103 atoms): 91 to 173 s each on 16 vCPUs (AMD EPYC, Intel Xeon).", "r²SCAN optical spectrum in VASP, 4 runs (98 to 103 atoms): 321 to 542 s each on 16 vCPUs (AMD EPYC, Intel Xeon).", "r²SCAN response to a field in VASP (again, by damped steps, as the Born charges had missed their sum rule), 2 runs (98 atoms): 947 to 1,131 s each on 16 vCPUs (AMD EPYC, Intel Xeon)."]}